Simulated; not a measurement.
{"formula": "Ni6Ga2B", "space_group": "Fm-3m", "property": "orbital make-up of the electronic states", "method": {"name": "r²SCAN, with Löwdin's projections of the states", "program": "our DFT code", "known_error": "In our tests on 61 crystals, our DFT code and VASP agreed within 0.05 eV on a centre and 1 point on a share nine times in ten, but another choice of orbitals often changes a share by 10 to 60% of itself, and typically moves a centre by 0.1 eV, or by 0.3 for an early metal's d and 0.7 for a metal's p."}, "notes": ["Our DFT code projects the states on free atoms' orbitals, made orthogonal by Löwdin's method, and our own script averages over energy, so counts and shares are approximate.", "A shell's centre is the mean energy of the middle 80% of its filled states, over all its element's atoms, and its marks are the means around their 10% and 90% points. Its count includes its share of the bonds, so a formally empty shell has one too.", "Energies are from the Fermi level, and states are counted down to −12 eV, or −17 for Ga 4s, Ga 4p and B 2p. A shell may have gaps between its marks, so its centre is a mean and needn't be a level. Weight in a distant band can pull a mark far out, and the centre too.", "Densities of states are of both spins, and are converged to about 5%, except beside narrow peaks and in dips. Those at the Fermi level are averaged over about 0.1 eV, so beside a steep edge they take in its tail.", "The rest of the states lies in shells that aren't named, such as most elements' outer s, or in no orbital, as between the atoms. Most metals' empty p shells aren't projected on, so their neighbours' counts and shares take in part of that weight."], "values": {"filled_shells": {"Ni 3d": {"electrons_per_atom": 8.8, "centre_eV": -2.35, "lower_mark_eV": -4.4, "upper_mark_eV": -1.0}, "Ga 4s": {"electrons_per_atom": 1.3, "centre_eV": -7.58, "lower_mark_eV": -9.9, "upper_mark_eV": -3.6}, "Ga 4p": {"electrons_per_atom": 2.4, "centre_eV": -4.41, "lower_mark_eV": -8.2, "upper_mark_eV": -2.1}, "B 2p": {"electrons_per_atom": 2.7, "centre_eV": -5.3, "lower_mark_eV": -8.2, "upper_mark_eV": -2.5}}, "states_at_the_fermi_level_per_eV_per_atom": 0.53, "mean_states_per_eV_per_atom_in_ranges_from_the_fermi_level": {"−1.5 to 0 eV": 1.13, "−0.3 to 0 eV": 0.27, "0 to 0.3 eV": 0.63, "0 to 1.5 eV": 0.38}, "shares_at_the_fermi_level_percent": {"Ni 3d": 76, "Ga 4p": 15, "B 2p": 4, "Ga 4s": 1, "the rest": 5}, "states_at_the_fermi_level_per_eV_per_atom_of_its_element": {"Ni 3d": 0.6, "Ga 4s": 0.014, "Ga 4p": 0.35, "B 2p": 0.18}}, "structure": {"cell": {"a": 7.282}, "sites": [["Ni", "24e", 0.2596, 0, 0], ["Ga", "8c", 0.25, 0.25, 0.25], ["B", "4a", 0, 0, 0]], "relaxed_in": "r²SCAN", "starting_structure": "a calculated one from the Alexandria database"}, "ground_state": {"method": "r²SCAN", "program": "our DFT code", "energy_above_hull_meV_per_atom": 21, "magnetic_order": "none"}, "notes_on_the_results": {"notes": ["Within 1.5 eV of the Fermi level the density of states, per eV and atom and averaged over about 0.1 eV, is highest (3.40) at the lower end of that range. Within 1.5 eV of the Fermi level it is lowest (0.11) at −0.40 eV."]}, "run_times": {"this_property": ["Our DFT code, r²SCAN single point with density of states (9 atoms, 9×9×9 k-mesh, 16×16×16 k-mesh for the density of states): 25 s on 4 vCPUs (AMD EPYC)."]}}